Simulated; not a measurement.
{"title": "On fluorinated monoclinic ZrO₂(-111), with 18.0 F per nm², Zn(CH₃)₂ hands one CH₃ to one Zr atom, and leaves with one of the surface's halogen atoms", "sort": "barrier of a ligand exchange", "process": "A model of a step in thermal atomic layer etching. Materials and reagents are varied systematically, so this pair needn't be a known or workable etch.", "equation": "F* + Zn(CH₃)₂ → CH₃* + ZnF(CH₃)", "notation": "A star marks what is bound to the surface. Each gas is the one written molecule, though some would condense or form dimers, as those of Al and Ga do strongly.", "surface": "fluorinated monoclinic ZrO₂(-111), with 18.0 F per nm². The reacting atom is one of the top Zr atoms, chosen for its bonds to F. It starts with 5 F and 3 O as neighbours, of which 1 F is terminal. Only paths that hand the ligand to that atom were searched.", "series": [{"series": "On fluorides and fluorinated surfaces, Zn(CH₃)₂ hands one CH₃ to a metal atom, and leaves with one of the surface's halogen atoms", "what_changes": "the surface", "here": "fluorinated monoclinic ZrO₂(-111), with 18.0 F per nm²"}, {"series": "On fluorinated monoclinic ZrO₂(-111), with 18.0 F per nm², a reagent hands one CH₃ to one Zr atom, and leaves with one of the surface's halogen atoms", "what_changes": "the reagent", "here": "Zn(CH₃)₂"}, {"series": "On fluorinated monoclinic ZrO₂(-111), with 18.0 F per nm², ZnL₂ hands one L to one Zr atom, and leaves with one of the surface's halogen atoms", "what_changes": "the ligand L", "here": "CH₃"}], "method": {"slab": "The slab was cut from the bulk crystal, with 3 trilayers, of which the lowest is held. Some of the top layer's O were each exchanged for two F, at places that were sought with the learned potential PET-MAD and ranked in r²SCAN+rVV10. That layer is an oxyfluoride, with about a quarter of the F below the surface. Its back has the same ending, which is held too. For this record DFT relaxed all but the 48 held atoms of the slab's 132 (Zr₃₆O₄₈F₄₈), in a periodic cell of 11.97 by 12.18 Å at 114° (1.33 nm²) that is 27.5 Å high.", "dft": "Plane-wave PAW DFT, with a cutoff of 570 eV (around which the plane waves fade out), the Γ point alone, Gaussian smearing of 0.02 eV and a dipole correction. Each gas is one molecule in a box, at the same cutoff. Structures were converged on r²SCAN+rVV10's own forces, to 0.03 eV/Å unless a doubt says otherwise, by our optimiser, in which a learned potential only chooses the next point. Each energy is then a single point with a search for lower electronic states, magnetic ones included. The values in HSE06-D3(BJ), rev-vdW-DF2, RPBE and ωB97M-V are such single points on r²SCAN+rVV10's structures, and not those methods' own minima or saddles. RPBE has no dispersion term, so can put a state that dispersion binds, as it does a large adsorbed molecule, far too high.", "search": "Paths were searched with the potential PET-MAD (PET-MAD-S 1.6, learned from r²SCAN without spin), with D3(BJ) added. From 30 choices of reacting atoms it relaxed 243 poses with the bonds half made, tried to climb from 43 of them to saddles, and drove the bonds from 20 other starts, and found 49 paths, repeats included. The choices were of these sorts: Zn goes to a terminal F of the same Zr atom; Zn goes to a terminal F that isn't bonded to that Zr atom; Zn goes to a bridging F of the same Zr atom; Zn goes to a bridging F that isn't bonded to that Zr atom. 3 of the lowest paths were then tried in DFT. The record gives one that runs downhill from the gas if there is one, and otherwise the lowest, preferring those without side reactions. Each saddle has a negative curvature in DFT, and was followed down on both sides. A lower path, or another reaction altogether, may exist. Any barrier between the gas and the path's start wasn't searched for in DFT. Where a path's products lie above its saddle, it was ranked mostly by their energy in the potential. The potential also searched for deeper bound states, from about 30 starts in which the ligand had already passed. DFT relaxed the deeper bound state itself from a given start, which one of this case's own DFT runs had met and passed over.", "zero_point_terms": "They are harmonic, from the vibrations of 11 atoms at and around the reacting bonds, with all the others held.", "warnings": "The optimiser's points go through the program's interface for dynamics, which can warn of a trajectory's energy whenever the search jumps to an unrelated structure. A real change of electronic state at a given structure shows against its single point, and is then listed as a doubt."}, "known_errors": ["This sort missed our check against the temperatures at which chlorosilanes begin to exchange Cl for F on fluoride powders, which tests only an order. Over 14 cases, the path's highest point over the free reagent in r²SCAN+rVV10 put 16 of 22 like pairs (73%) in the measured order, where the mark was 75% and chance gives 50%. No other reagent or sort of surface was tested. Si(CH₃)₄, which doesn't react, lay above SiCl₄ on 5 of the 5 fluorides that have both values, where the mark was 5 of 6. No single step's measured barrier was found.", "A search with twice the effort and another seed led DFT to a highest saddle or a product over 0.1 eV lower in 8 of 28 repeated cases (by up to 1.19 eV), and to another sort of outcome in 3. On bare oxides alone, it found a lower one in 4 of 7. A finer k-mesh changed 14 cases' energies by 0.003 eV on average (0.4% of their mean size), and by at most 0.01.", "Molecules and crystals passed our check of the changes between like cases, against measured or tabulated enthalpies, which include the vibrations that these energies lack. r²SCAN+rVV10's mean errors, with their shares of the enthalpies' mean size, were 0.17 eV (5%) for 19 sublimations of halides, 0.10 eV (9%) for 13 gaseous dimers and adducts, 0.31 eV (33%) for 9 gas reactions that each exchange two to four F for Cl (half of it from InF₃ alone) and 0.33 eV (35%) for 4 reactions that form gaseous acetylacetonates. In the first two groups its values mostly lie above the enthalpies. On r²SCAN+rVV10's structures the four shares were 4, 8, 50 and 52% in HSE06-D3(BJ); 11, 10, 39 and 46% in rev-vdW-DF2; 43, 42, 41 and 53% in RPBE; 4, 5, 35 and 24% in ωB97M-V.", "Energies are electronic ones, extrapolated to no smearing, with no zero-point, thermal or entropy terms and no spin–orbit coupling. They hold for this slab and coverage, and the slab's size wasn't varied for this case."], "doubts": ["Some of these results are doubtful; see the notes after them."], "reacting_bonds": {"site_and_mechanism": "Zn goes to a terminal F of the same Zr atom", "bonds_to_form": ["C138–Zr112", "Zn133–F131"], "bonds_to_break": ["Zn133–C138"], "bonds_free_to_break_or_stay": ["F131–Zr112"]}, "outcome": "Two saddles were found on the path. This path's largest rise is from the path's start to the products apart. Off this path, a larger rise is the leaving molecule's desorption (with any later settling of the surface), after the exchange, from the most strongly bound state that was found.", "values": [{"quantity": "barrier", "definition": "The energy of saddle 1 less that of the path's start. It's the path's largest rise from a minimum to a later saddle.", "eV": {"r²SCAN+rVV10": 0.71, "HSE06-D3(BJ)": 0.76, "rev-vdW-DF2": 0.85, "RPBE": 1.07, "ωB97M-V": 0.77}, "agreement": "The slab's 4 methods with dispersion span 0.14 eV, or 20% of r²SCAN+rVV10's value.", "zero_point_term_to_add_eV": {"r²SCAN+rVV10": 0.01}}, {"quantity": "saddle's energy from the gas", "definition": "The energy of saddle 1 less that of the reactants apart. It's negative where the saddle lies below the gas's level.", "eV": {"r²SCAN+rVV10": 0.25, "HSE06-D3(BJ)": 0.22, "rev-vdW-DF2": 0.53, "RPBE": 1.39, "ωB97M-V": 0.31}, "agreement": "The slab's 4 methods with dispersion agree on the sign, and span 0.31 eV, or 124% of r²SCAN+rVV10's value. RPBE, without dispersion, has the same sign as r²SCAN+rVV10.", "zero_point_term_to_add_eV": {"r²SCAN+rVV10": 0.04}}, {"quantity": "reverse barrier", "definition": "The energy of saddle 1 less that of the path's end. It's the largest such rise on the way back from the path's end.", "eV": {"r²SCAN+rVV10": 0.46, "HSE06-D3(BJ)": 0.55, "rev-vdW-DF2": 0.45, "RPBE": 0.61, "ωB97M-V": 0.5}, "agreement": "The slab's 4 methods with dispersion span 0.10 eV, or 22% of r²SCAN+rVV10's value.", "zero_point_term_to_add_eV": {"r²SCAN+rVV10": -0.01}}, {"quantity": "largest rise", "definition": "Each method's own largest rise from one state to a later one, between the reactants and the products, among the path's states that it calculated. In r²SCAN+rVV10 it's from the path's start to the products apart.", "eV": {"r²SCAN+rVV10": 1.65, "HSE06-D3(BJ)": 1.64, "rev-vdW-DF2": 1.49, "RPBE": 1.39, "ωB97M-V": 1.64}, "agreement": "The slab's 4 methods with dispersion span 0.16 eV, or 10% of r²SCAN+rVV10's value.", "zero_point_term_to_add_eV": {"r²SCAN+rVV10": -0.02}}, {"quantity": "adsorption energy", "definition": "The energy of the path's start less that of the reactants apart. It's negative where the gas binds, before it reacts. Only places near the reacting sites were searched.", "eV": {"r²SCAN+rVV10": -0.46, "HSE06-D3(BJ)": -0.53, "rev-vdW-DF2": -0.32, "RPBE": 0.32, "ωB97M-V": -0.46}, "agreement": "The slab's 4 methods with dispersion agree on the sign, and span 0.21 eV, or 46% of r²SCAN+rVV10's value. RPBE, without dispersion, has the opposite sign to r²SCAN+rVV10.", "zero_point_term_to_add_eV": {"r²SCAN+rVV10": 0.03}}, {"quantity": "reaction energy", "definition": "The energy of the products apart less that of the reactants apart. It's negative where the step releases energy. The surface after was relaxed from this path's end, and may not be in its lowest form.", "eV": {"r²SCAN+rVV10": 1.19, "HSE06-D3(BJ)": 1.1, "rev-vdW-DF2": 1.17, "RPBE": 1.3, "ωB97M-V": 1.18}, "agreement": "The slab's 4 methods with dispersion agree on the sign, and span 0.09 eV, or 8% of r²SCAN+rVV10's value. RPBE, without dispersion, has the same sign as r²SCAN+rVV10.", "zero_point_term_to_add_eV": {"r²SCAN+rVV10": 0.01}}, {"quantity": "reaction energy before anything leaves", "definition": "The energy of the path's end less that of the reactants apart.", "eV": {"r²SCAN+rVV10": -0.21, "HSE06-D3(BJ)": -0.33, "rev-vdW-DF2": 0.08, "RPBE": 0.77, "ωB97M-V": -0.19}, "agreement": "The slab's 4 methods with dispersion disagree on the sign, and span 0.41 eV, or 195% of r²SCAN+rVV10's value. RPBE, without dispersion, has the opposite sign to r²SCAN+rVV10.", "zero_point_term_to_add_eV": {"r²SCAN+rVV10": 0.05}}, {"quantity": "desorption energy of what leaves", "definition": "The energy of the products apart less that of the path's end. It includes the surface's relaxation afterwards, and no barrier to it was searched for.", "eV": {"r²SCAN+rVV10": 1.4, "HSE06-D3(BJ)": 1.43, "rev-vdW-DF2": 1.09, "RPBE": 0.53, "ωB97M-V": 1.37}, "agreement": "The slab's 4 methods with dispersion agree on the sign, and span 0.34 eV, or 24% of r²SCAN+rVV10's value. RPBE, without dispersion, has the same sign as r²SCAN+rVV10.", "zero_point_term_to_add_eV": {"r²SCAN+rVV10": -0.05}}, {"quantity": "energy of the deepest bound state that was found", "definition": "From the reactants apart. DFT relaxed it from a given start. The way into it wasn't calculated. In it the exchange is done, and the molecule that is to leave is still adsorbed. It has the bonds Zr104–C138 2.24, Zr112–F131 2.01, F126–Zn133 2.07, F129–Zn133 2.06, F131–Zn133 2.03 and Zn133–C134 1.91 Å.", "eV": {"r²SCAN+rVV10": -0.66, "HSE06-D3(BJ)": -0.77, "rev-vdW-DF2": -0.24, "RPBE": 0.75, "ωB97M-V": -0.7}, "agreement": "The slab's 4 methods with dispersion agree on the sign, and span 0.53 eV, or 80% of r²SCAN+rVV10's value. RPBE, without dispersion, has the opposite sign to r²SCAN+rVV10."}, {"quantity": "rise from that state", "definition": "The energy of the leaving gas and the surface after the step, less that state's. It is the leaving molecule's desorption (with any later settling of the surface), after the exchange, from the most strongly bound state that was found. It matters only if the molecule reaches that state. The other values count from the path's own states.", "eV": {"r²SCAN+rVV10": 1.86, "HSE06-D3(BJ)": 1.87, "rev-vdW-DF2": 1.41, "RPBE": 0.55, "ωB97M-V": 1.88}, "agreement": "The slab's 4 methods with dispersion span 0.47 eV, or 25% of r²SCAN+rVV10's value."}], "rate_constants": {"about": "log₁₀ of rates in s⁻¹ over one saddle at one site, by harmonic transition-state theory. Each takes its method's energies, and r²SCAN+rVV10's quantum vibrations of the atoms that the zero-point terms cover, with those under 50 cm⁻¹ raised to that. The spread is that of the methods with dispersion. It isn't the whole error, since tunnelling, other paths, anharmonic motion and the other atoms' entropy are left out. None is given where a barrier is too low for the theory, or from a molecule that the method binds by under 3kT. They haven't been checked against measurements, and aren't rates of growth or etching.", "tables": [{"of": "From the gas over saddle 1. It's for a free site and an ideal gas at 1 Torr, and holds while adsorbed molecules mostly desorb again. None is given where they would mostly fill the site. The products lie above this saddle, so the whole step can be far slower.", "rates": [{"celsius": 150, "log10_per_second": {"r²SCAN+rVV10": -2.9, "HSE06-D3(BJ)": -2.6, "rev-vdW-DF2": -6.2, "RPBE": -16.5, "ωB97M-V": -3.6}, "spread_in_decades": 3.6}, {"celsius": 250, "log10_per_second": {"r²SCAN+rVV10": -2.2, "HSE06-D3(BJ)": -1.9, "rev-vdW-DF2": -4.9, "RPBE": -13.1, "ωB97M-V": -2.7}, "spread_in_decades": 3.0}, {"celsius": 350, "log10_per_second": {"r²SCAN+rVV10": -1.6, "HSE06-D3(BJ)": -1.4, "rev-vdW-DF2": -3.9, "RPBE": -10.8, "ωB97M-V": -2.1}, "spread_in_decades": 2.5}]}, {"of": "From the path's start over saddle 1. The molecule can desorb instead, so this doesn't rank gases by how readily they react. The products lie above this saddle, so the whole step can be far slower.", "rates": [{"celsius": 150, "log10_per_second": {"r²SCAN+rVV10": 3.0, "HSE06-D3(BJ)": 2.4, "rev-vdW-DF2": 1.3, "RPBE": null, "ωB97M-V": 2.2}, "spread_in_decades": 1.7}, {"celsius": 250, "log10_per_second": {"r²SCAN+rVV10": 4.6, "HSE06-D3(BJ)": 4.1, "rev-vdW-DF2": 3.2, "RPBE": null, "ωB97M-V": 4.0}, "spread_in_decades": 1.4}, {"celsius": 350, "log10_per_second": {"r²SCAN+rVV10": 5.6, "HSE06-D3(BJ)": 5.3, "rev-vdW-DF2": 4.5, "RPBE": null, "ωB97M-V": 5.1}, "spread_in_decades": 1.1}]}, {"of": "Backwards from the path's end over saddle 1. The molecule can desorb instead, so this doesn't rank gases by how readily they react.", "rates": [{"celsius": 150, "log10_per_second": {"r²SCAN+rVV10": 6.8, "HSE06-D3(BJ)": 5.8, "rev-vdW-DF2": 7.0, "RPBE": 5.0, "ωB97M-V": 6.4}, "spread_in_decades": 1.2}, {"celsius": 250, "log10_per_second": {"r²SCAN+rVV10": 7.9, "HSE06-D3(BJ)": 7.0, "rev-vdW-DF2": 8.0, "RPBE": 6.4, "ωB97M-V": 7.5}, "spread_in_decades": 1.0}, {"celsius": 350, "log10_per_second": {"r²SCAN+rVV10": 8.6, "HSE06-D3(BJ)": 7.8, "rev-vdW-DF2": 8.6, "RPBE": 7.3, "ωB97M-V": 8.3}, "spread_in_decades": 0.8}]}]}, "notes": ["Where two minima follow each other on the path, the saddle between them wasn't located. They can differ in conformation or in bonding."], "states": {"about": "All of these are r²SCAN+rVV10's, unless a key names another method. An atom's number is its place in the cell, and a bonded neighbour is any atom within about 1.3 times the sum of the covalent radii, which at a saddle can be a mere contact. Energies count from the surface before the step, with any arriving gas far away. An imaginary wavenumber is from DFT's curvature along a direction that the optimiser's model gave, so its size is a lower limit. Stiff vibrations are the harmonic ones above 1300 cm⁻¹, of the atoms around the reacting bonds alone. A slab's gap and edges are those of the whole thin slab at its k-points, surface states and underside included, so they aren't the material's own. Where a molecule has no bound empty level, its LUMO is a state of its box. The dipole is the whole cell's, and is positive where its positive end is on top.", "in_order": [{"state": "the surface before the step", "is": "a minimum", "lengths_Å": {"F131–Zr112": 1.89}, "bonded_neighbours_Å": {"Zr112": "F131 1.89, F102 2.20, F118 2.23, F121 2.33, F117 2.41, O109 2.03, O88 2.17, O86 2.19", "F131": "Zr112 1.89"}, "bader_charges_e": {"Zr112": 2.78, "F131": -0.65}, "gap_eV": {"r²SCAN+rVV10": 4.72, "HSE06-D3(BJ)": 5.87}, "band_edges_from_the_vacuum_eV": {"r²SCAN+rVV10": {"highest_filled": -9.63, "lowest_empty": -4.91}, "HSE06-D3(BJ)": {"highest_filled": -10.51, "lowest_empty": -4.64}}, "dipole_e_Å": 0.02}, {"state": "the arriving gas", "is": "a molecule of ZnC₂H₆", "lengths_Å": {"Zn133–C138": 1.91}, "bonded_neighbours_Å": {"Zn133": "C138 1.91, C134 1.91", "C138": "H140 1.09, H139 1.09, H141 1.09, Zn133 1.91"}, "bader_charges_e": {"Zn133": 0.8, "C138": -0.37}, "homo_lumo_gap_eV": {"r²SCAN+rVV10": 5.91, "HSE06-D3(BJ)": 6.18}}, {"state": "the path's start", "is": "a minimum", "energy_eV": -0.46, "lengths_Å": {"C138–Zr112": 4.28, "Zn133–F131": 3.19, "Zn133–C138": 1.92, "F131–Zr112": 1.89}, "bonded_neighbours_Å": {"Zr112": "F131 1.89, F102 2.20, F118 2.24, F121 2.32, F117 2.41, O109 2.03, O88 2.16, O86 2.19", "F131": "Zr112 1.89", "Zn133": "C134 1.92, C138 1.92", "C138": "H139 1.09, H141 1.09, H140 1.09, Zn133 1.92"}, "bader_charges_e": {"Zr112": 2.79, "F131": -0.66, "Zn133": 0.84, "C138": -0.36, "sum over the atoms from the gas": 0.04}, "gap_eV": {"r²SCAN+rVV10": 1.57, "HSE06-D3(BJ)": 2.33}, "dipole_e_Å": 0.06}, {"state": "saddle 1", "is": "a saddle", "energy_eV": 0.25, "lengths_Å": {"C138–Zr112": 2.46, "Zn133–F131": 2.01, "Zn133–C138": 2.18, "F131–Zr112": 2.03}, "angles_deg": {"Zn133–C138–Zr112": 83, "F131–Zr112–C138": 73, "C138–Zn133–F131": 80, "Zr112–F131–Zn133": 100}, "imaginary_wavenumber_per_cm": 63, "bonded_neighbours_Å": {"Zr112": "F131 2.03, F118 2.20, F121 2.21, F102 2.33, F117 2.40, O109 2.06, O88 2.38, O86 2.40, C138 2.46", "F131": "Zn133 2.01, Zr112 2.03", "Zn133": "C134 1.91, C138 2.18, F131 2.01", "C138": "H140 1.09, H141 1.10, H139 1.11, Zn133 2.18, Zr112 2.46"}, "bader_charges_e": {"Zr112": 2.69, "F131": -0.73, "Zn133": 1.05, "C138": -0.53}, "gap_eV": {"r²SCAN+rVV10": 3.02, "HSE06-D3(BJ)": 3.84}, "dipole_e_Å": 0.41, "other_bonds_since_the_reactants": "Zr107–F125 parted"}, {"state": "intermediate 1", "is": "a minimum", "energy_eV": 0.04, "lengths_Å": {"C138–Zr112": 2.28, "Zn133–F131": 1.9, "Zn133–C138": 3.09, "F131–Zr112": 2.09}, "other_bonds_since_the_reactants": "F129–Zn133 formed, and Zr107–F125 parted"}, {"state": "saddle 2", "is": "a saddle", "energy_eV": 0.04, "lengths_Å": {"C138–Zr112": 2.28, "Zn133–F131": 1.89, "Zn133–C138": 3.17, "F131–Zr112": 2.08}, "angles_deg": {"Zn133–C138–Zr112": 78, "F131–Zr112–C138": 73, "C138–Zn133–F131": 55, "Zr112–F131–Zn133": 122}, "imaginary_wavenumber_per_cm": 41, "bonded_neighbours_Å": {"Zr112": "O109 2.08, O88 2.43, O86 2.43, F131 2.08, F118 2.21, F121 2.23, F117 2.36, F102 2.41, C138 2.28", "F131": "Zn133 1.89, Zr112 2.08", "Zn133": "F131 1.89, F129 2.08, C134 1.90", "C138": "H140 1.09, H139 1.09, H141 1.09, Zr112 2.28"}, "bader_charges_e": {"Zr112": 2.61, "F131": -0.74, "Zn133": 1.09, "C138": -0.37}, "gap_eV": {"r²SCAN+rVV10": 2.63, "HSE06-D3(BJ)": 3.53}, "dipole_e_Å": 0.42, "other_bonds_since_the_reactants": "F129–Zn133 formed, and Zr107–F125 parted"}, {"state": "intermediate 2", "is": "a minimum", "energy_eV": 0.03, "lengths_Å": {"C138–Zr112": 2.28, "Zn133–F131": 1.9, "Zn133–C138": 3.22, "F131–Zr112": 2.08}, "other_bonds_since_the_reactants": "F129–Zn133 formed, and Zr107–F125 and Zr108–F126 parted"}, {"state": "the path's end", "is": "a minimum", "energy_eV": -0.21, "lengths_Å": {"C138–Zr112": 2.24, "Zn133–F131": 1.97, "Zn133–C138": 4.28, "F131–Zr112": 2.03}, "bonded_neighbours_Å": {"Zr112": "F131 2.03, F118 2.16, F121 2.20, F117 2.40, F102 2.50, O109 2.11, O86 2.55, O88 2.57, C138 2.24", "F131": "Zn133 1.97, Zr112 2.03", "Zn133": "C134 1.91, F131 1.97, F129 2.10, F126 2.13", "C138": "H141 1.09, H140 1.09, H139 1.09, Zr112 2.24"}, "bader_charges_e": {"Zr112": 2.61, "F131": -0.74, "Zn133": 1.12, "C138": -0.37}, "gap_eV": {"r²SCAN+rVV10": 2.54, "HSE06-D3(BJ)": 3.43}, "dipole_e_Å": 0.23, "other_bonds_since_the_reactants": "F126–Zn133 and F129–Zn133 formed, and Zr107–F125 and Zr108–F126 parted"}, {"state": "the surface after the step", "is": "a minimum", "lengths_Å": {"C138–Zr112": 2.2}, "stiff_vibrations_per_cm": [1412, 1416, 2994, 3084, 3130], "bonded_neighbours_Å": {"Zr112": "O109 2.03, O88 2.19, O86 2.23, F102 2.20, F118 2.24, F121 2.35, F117 2.37, C138 2.20", "C138": "H139 1.09, H141 1.09, H140 1.10, Zr112 2.20"}, "bader_charges_e": {"Zr112": 2.61, "C138": -0.47}, "gap_eV": {"r²SCAN+rVV10": 2.61, "HSE06-D3(BJ)": 3.54}, "band_edges_from_the_vacuum_eV": {"r²SCAN+rVV10": {"highest_filled": -7.33, "lowest_empty": -4.72}, "HSE06-D3(BJ)": {"highest_filled": -7.98, "lowest_empty": -4.44}}, "dipole_e_Å": 0.16}, {"state": "the leaving gas", "is": "a molecule of ZnCH₃F", "lengths_Å": {"Zn133–F131": 1.73}, "stiff_vibrations_per_cm": [1452, 1453, 3039, 3124, 3126], "bonded_neighbours_Å": {"F131": "Zn133 1.73", "Zn133": "F131 1.73, C134 1.89"}, "bader_charges_e": {"F131": -0.72, "Zn133": 1.01}, "homo_lumo_gap_eV": {"r²SCAN+rVV10": 6.9, "HSE06-D3(BJ)": 7.4}}]}, "structures": {"about": "Positions in Å of the reacting groups and the atoms that hold them, with the vacuum along +z. The minima and saddles are r²SCAN+rVV10's. The slab is periodic in its plane, so two bonded atoms may be printed a cell apart.", "the path's start": "Zr112 -1.42 3.39 15.09; F126 0.18 6.65 16.07; F129 1.76 4.52 16.28; F131 -1.08 3.87 16.89; Zn133 0.01 1.35 18.52; C134 1.80 1.99 18.71; H135 1.89 2.99 18.28; H136 2.09 2.06 19.76; H137 2.52 1.33 18.22; C138 -1.78 0.66 18.38; H139 -2.38 0.93 19.25; H140 -2.32 1.07 17.52; H141 -1.78 -0.43 18.30", "saddle 1": "Zr112 -1.44 3.36 15.40; F126 0.24 6.75 16.03; F129 1.89 4.61 16.33; F131 -0.73 4.52 16.90; Zn133 0.15 3.10 18.03; C134 1.65 2.93 19.19; H135 2.07 3.91 19.41; H136 1.38 2.44 20.13; H137 2.41 2.32 18.70; C138 -1.67 2.05 17.48; H139 -1.76 2.48 18.50; H140 -2.73 1.83 17.30; H141 -1.17 1.08 17.55", "saddle 2": "Zr112 -1.44 3.36 15.42; F126 0.13 6.86 16.12; F129 1.91 4.71 16.34; F131 -0.64 4.51 16.95; Zn133 0.86 3.95 17.96; C134 1.87 3.31 19.44; H135 2.42 4.13 19.90; H136 1.23 2.84 20.19; H137 2.59 2.57 19.08; C138 -1.70 2.18 17.36; H139 -2.14 2.89 18.06; H140 -2.37 1.32 17.30; H141 -0.74 1.83 17.76", "the path's end": "Zr112 -1.42 3.36 15.57; F126 -0.27 7.04 16.41; F129 1.76 4.96 16.36; F131 -0.75 4.55 17.07; Zn133 0.56 5.76 17.89; C134 1.24 6.40 19.56; H135 1.84 7.29 19.38; H136 0.42 6.66 20.24; H137 1.86 5.64 20.03; C138 -1.66 2.13 17.43; H139 -2.27 2.76 18.10; H140 -2.18 1.18 17.33; H141 -0.69 1.97 17.89", "the deeper bound state": "O86 -0.19 2.74 13.41; O88 -3.00 3.80 13.68; F102 -0.14 5.14 14.48; Zr104 4.61 3.37 14.96; O109 -2.14 1.58 14.78; Zr112 -1.36 3.44 15.06; F117 -2.47 5.57 15.43; F118 0.35 2.30 15.79; F121 -3.27 3.31 16.08; F126 -0.53 6.86 16.57; F129 1.44 5.07 16.34; F131 -0.96 4.12 16.91; Zn133 0.18 5.46 17.92; C134 0.56 5.70 19.77; H135 0.29 4.80 20.33; H136 1.62 5.89 19.91; H137 0.00 6.54 20.17; C138 3.81 3.51 17.04; H139 2.73 3.42 17.17; H140 4.27 2.68 17.58; H141 4.13 4.44 17.53"}, "notes_on_the_results": {"doubts": ["Another proposed path, which might be lower, came to nothing in DFT. A fragment took another site first.", "The highest saddle lies 0.9 eV above the top of the potential's best path. Either the potential is that far off here, or DFT has lost a lower route."]}, "run_times": ["search for a molecule's low forms with the learned potential OrbMol-v2, 2 runs (6 to 9 atoms): 13 to 14 s each on 8 vCPUs (AMD EPYC, Intel Xeon).", "search for the step's paths with the learned potential PET-MAD and D3(BJ) (141 atoms): 8,458 s on 16 vCPUs (AMD EPYC).", "r²SCAN+rVV10 relaxation, with the learned potential PET-MAD choosing the steps, 10 runs (132 to 141 atoms): 41 to 798 s each on 16 vCPUs (AMD EPYC, AMD EPYC 9755, Intel Xeon).", "r²SCAN+rVV10 single point, with a search for lower electronic states, 16 runs (132 to 141 atoms): 85 to 555 s each on 16 vCPUs (AMD EPYC, AMD EPYC 9755, Intel Xeon, Intel Xeon 6975P-C).", "r²SCAN+rVV10 relaxation of a molecule in the DFT code, with the learned potential PET-MAD choosing the steps, 3 runs (6 to 9 atoms): 24 to 36 s each on 8 vCPUs (AMD EPYC).", "r²SCAN+rVV10 single point of a molecule in the DFT code, with a search for lower electronic states, 5 runs (6 to 9 atoms): 26 to 71 s each on 8 vCPUs (AMD EPYC, Intel Xeon).", "r²SCAN+rVV10 search for saddles and their ends in the DFT code, with the learned potential PET-MAD choosing the steps (141 atoms): 11,112 s on 16 vCPUs (AMD EPYC).", "rev-vdW-DF2 single point of a molecule in the DFT code, with a search for lower electronic states, 4 runs (6 to 9 atoms): 17 to 29 s each on 8 vCPUs (AMD EPYC, Intel Xeon).", "RPBE single point of a molecule in the DFT code, with a search for lower electronic states, 4 runs (6 to 9 atoms): 10 to 16 s each on 8 vCPUs (AMD EPYC, Intel Xeon).", "HSE06-D3(BJ) single point of a molecule in the DFT code, with a search for lower electronic states, 4 runs (6 to 9 atoms): 28 to 40 s each on 8 vCPUs (AMD EPYC, Intel Xeon).", "ωB97M-V single point of a molecule in the DFT code, with a search for lower electronic states, 2 runs (6 to 9 atoms): 78 to 161 s each on 8 vCPUs (Intel Xeon).", "rev-vdW-DF2 single point, with a search for lower electronic states, 4 runs (132 to 141 atoms): 43 to 117 s each on 16 vCPUs (AMD EPYC, AMD EPYC 9755).", "RPBE single point, with a search for lower electronic states, 4 runs (132 to 141 atoms): 34 to 91 s each on 16 vCPUs (AMD EPYC, AMD EPYC 9755).", "HSE06-D3(BJ) single point, with a search for lower electronic states, 3 runs (132 to 135 atoms): 19 to 31 s each on one H200.", "ωB97M-V single point, with a search for lower electronic states, 3 runs (132 to 135 atoms): 42 to 62 s each on one H200.", "rev-vdW-DF2 single points on 5 structures in the DFT code, with a search for lower electronic states (141 atoms): 597 s on 16 vCPUs (AMD EPYC 9755).", "RPBE single points on 5 structures in the DFT code, with a search for lower electronic states (141 atoms): 248 s on 16 vCPUs (AMD EPYC).", "HSE06-D3(BJ) single points on 5 structures in the DFT code, with a search for lower electronic states (141 atoms): 118 s on one H100.", "ωB97M-V single points on 5 structures in the DFT code, with a search for lower electronic states (141 atoms): 242 s on one H100.", "r²SCAN+rVV10 force constants by finite differences in the DFT code, 6 runs (132 to 141 atoms): 98 to 1,911 s each on 16 vCPUs (AMD EPYC, Intel Xeon).", "r²SCAN+rVV10 force constants by finite differences in the DFT code, 2 runs (6 to 9 atoms): 171 to 254 s each on 8 vCPUs (Intel Xeon).", "search for bound states with the learned potential PET-MAD and D3(BJ) (141 atoms): 450 s on 16 vCPUs (AMD EPYC).", "HSE06-D3(BJ) single point, with a search for lower electronic states (141 atoms): 36 s on one H100.", "ωB97M-V single point, with a search for lower electronic states (141 atoms): 68 s on one H100.", "search for low forms with the learned potential PET-MAD and D3(BJ) (135 atoms): 1,459 s on 16 vCPUs (AMD EPYC).", "r²SCAN+rVV10 relaxation of a molecule in the DFT code, with the learned potential OrbMol-v2 choosing the steps, 2 runs (6 to 9 atoms): 19 to 20 s each on 16 vCPUs (AMD EPYC).", "a run of the DFT code that needed more memory, 2 runs (6 to 9 atoms): 49 to 50 s each on 8 vCPUs (AMD EPYC).", "ωB97M-V single point of a molecule in the DFT code, with a search for lower electronic states, 2 runs (6 to 9 atoms): 17 to 18 s each on one H200."]}